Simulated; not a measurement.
{"formula": "Y3PdIn2Al3", "space_group": "P-62m", "property": "electric field gradients and quadrupole couplings", "method": {"name": "r²SCAN", "program": "our DFT code", "known_error": "In our tests on 74 crystals, 83 quadrupole couplings of various elements lay typically 10% from the measured ones, and within 25% four times in five, though small ones can be far off."}, "notes": ["The gradients are for atoms at rest. Vzz is the tensor's principal value of largest size. A coupling is the size of eQVzz/h, for the isotope's tabulated quadrupole moment Q (Stone, IAEA, INDC(NDS)-0833, 2021).", "Spin–orbit coupling is left out, which can move the gradients at and beside In. In our tests it moved some heavy elements' by next to nothing, and Bi's in Bi₂Se₃ by over half.", "The gradient at Pd is what is left of large parts that cancel. In our repeats of gradients over 0.3 × 10²¹ V/m² that passed our other checks, our DFT code's and VASP's sizes differed by over a quarter at 3 of 36 sites of Pd and 12 of 55 of Pt."], "caution": "Some of these results are doubtful; see the notes after them.", "values": {"sites": {"Y": {"Vzz_1e21_V_per_m2": -3.87, "asymmetry": 0.46}, "Pd": {"Vzz_1e21_V_per_m2": -0.91, "asymmetry": 0.0, "isotope": "105Pd", "quadrupole_coupling_size_MHz": 14.6, "highest_NQR_line_MHz": 4.38}, "In": {"Vzz_1e21_V_per_m2": -13.9, "asymmetry": 0.0, "isotope": "115In", "quadrupole_coupling_size_MHz": 259, "highest_NQR_line_MHz": 43.1}, "Al": {"Vzz_1e21_V_per_m2": -1.44, "asymmetry": 0.35, "Vzz_axis": "along c", "isotope": "27Al", "quadrupole_coupling_size_MHz": 5.09, "highest_NQR_line_MHz": 1.49}}}, "structure": {"cell": {"a": 7.175, "c": 4.424}, "sites": [["Y", "3f", 0.4049, 0, 0], ["Pd", "1a", 0, 0, 0], ["In", "2d", "1/3", "2/3", 0.5], ["Al", "3g", 0.7746, 0, 0.5]], "relaxed_in": "r²SCAN", "starting_structure": "a guess, made by putting other elements into another crystal's structure, and relaxing or resizing it with learned potentials"}, "ground_state": {"method": "r²SCAN", "program": "our DFT code", "energy_above_hull_meV_per_atom": 0, "magnetic_order": "none"}, "notes_on_the_results": {"notes": ["By Löwdin's projections, Al's p orbital along the axis of Vzz holds 0.91 electrons, and the two across it 0.72 each on average. These counts move charge from anions to cations, so they compare only between sites with like neighbours, and to about 0.03 electron. In our tests an imbalance of under 0.2 electron followed the gradient poorly.", "At Y, Pd and In, a coarser mesh of k-points may change the gradient by up to a quarter, or by 0.04 × 10²¹ V/m² where it is small."]}, "run_times": {"this_property": ["Our DFT code, r²SCAN single point with electric field gradients (9 atoms, 2,736 k-points): 23 s on 16 vCPUs (AMD EPYC).", "Our DFT code, r²SCAN single point with electric field gradients (9 atoms, 1,215 k-points): 30 s on 4 vCPUs (AMD EPYC).", "Our DFT code, r²SCAN single point (9 atoms, 539 k-points): 18 s on 4 vCPUs (AMD EPYC).", "Together these used 9.3 vCPU-minutes."]}}